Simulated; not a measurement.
{"formula": "MnFeSb6", "space_group": "C2/m", "property": "plasma frequency and Fermi velocity", "method": {"name": "r²SCAN+rVV10", "program": "The DFT code and BoltzTraP2 26.3.1", "known_error": "In our tests on 28 metals, its plasma frequencies missed the measured ones by 13% in the median and were mostly too high, most of all in the magnets Fe and FeSn, at 1.7 and 2.6 times the measured."}, "notes": ["These are the figures of the magnetic order that is given, and can change much with that order.", "The remaining notes are on the crystal's structure and ground state.", "r²SCAN puts the magnetic metals Cr, Fe and Co too low in energy beside many of their compounds, so one that has been made can seem unstable, most of all where that element is among its competing phases.", "r²SCAN+rVV10 can give a metal moments that are too large, or that the real one lacks, and can choose the wrong order."], "caution": "Some of these results are doubtful; see the notes after them.", "values": {"plasma_frequency_eV": null, "rms_fermi_velocity_1e5_m_per_s": null, "resistivity_times_mean_free_path_1e-16_ohm_m2": null, "spin_polarisation_of_current_percent": null}, "structure": {"cell": {"a": 13.038, "b": 9.192, "c": 9.278, "beta": 134.62}, "sites": [["Mn", "4e", 0.25, 0.25, 0], ["Fe", "4f", 0.25, 0.25, 0.5], ["Sb", "4i", 0.1484, 0, 0.7993], ["Sb", "4i", 0.176, 0, 0.5175], ["Sb", "8j", 0.0108, 0.3439, 0.35], ["Sb", "8j", 0.1545, 0.1624, 0.1666]], "relaxed_in": "r²SCAN+rVV10", "starting_structure": "a calculated one from the Alexandria database"}, "ground_state": {"method": "r²SCAN+rVV10", "program": "dft", "energy_above_hull_meV_per_atom": 36, "magnetic_order": "ferrimagnetic"}, "notes_on_the_results": {"notes": ["BoltzTraP2 interpolated the bands from 1062 irreducible k-points. The sums over the Fermi surface are at 300 K, without spin–orbit coupling. The plasma frequency is Drude's, unscreened. All electrons are taken to have one mean free path λ, which isn't calculated. Correlations that make electrons heavier are left out. The figures below failed a check, so they are only a guide, and aren't given as values.", "The plasma frequency is 0.49 eV at 9° from the normal to the ab plane, 0.40 at 9° from a and 0.38 along b, with a root mean square of 0.43. The root-mean-square velocity is 3.46 × 10⁵ m/s.", "The resistivity times λ is 852 × 10⁻¹⁶ Ω m² at 11° from the normal to the ab plane and 1200 across that direction, with a harmonic mean of 1100. A product of over 999 isn't given as a value, since it is only rough, and the k-mesh's noise can make it far too low.", "The mean plasma frequency is 0.30 eV for the majority spin and 0.31 eV for the minority spin, which add in squares. In these sums the two spins have 0.01 and 0.01 states per eV and atom, with root-mean-square velocities of 3.72 and 3.25 × 10⁵ m/s. With one relaxation time, the current's spin polarisation is 3%, in favour of the minority spin.", "With under 0.02 states per eV and atom at the Fermi level the sums are unsure, since the k-meshes may miss or misjudge such small pockets of carriers."]}, "run_times": {"this_property": ["r²SCAN+rVV10 single point with band energies, 9 runs (16 atoms, 252 k-points, spin-polarised): from 80 s (bands at 57 k-points) to 2.2 min (bands at 320 k-points) on 16 vCPUs (AMD EPYC), summing to 16 min.", "BoltzTraP2, band interpolation and Boltzmann transport, 4 runs (16 atoms): from 3 s (12 bands, 57 irreducible k-points) to 6 s (13 bands, 1,062 irreducible k-points) on 4 vCPUs (Intel Xeon), summing to 15 s.", "Together these used 4.3 vCPU-hours."]}}